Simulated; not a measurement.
{"formula": "Ba5P2OS", "space_group": "Cmc2_1", "property": "spin–orbit splittings at the band edges", "method": {"name": "r²SCAN with spin–orbit coupling", "program": "dft", "known_error": "In our tests on 11 semiconductors with no atom heavier than tellurium, r²SCAN's split-off energies were typically 5% under the measured ones (in Carrier and Wei, arXiv:cond-mat/0403409), while its gaps are usually too narrow, and its spin splittings have had only one test against measurement (Sakano et al., arXiv:1205.3005)."}, "notes": ["The bands, and so the gap, were made self-consistent with spin–orbit coupling, with no atom moved.", "Coordinates of k are in the reciprocal axes of the conventional cell."], "caution": "The crystal's structure or ground state is in some doubt; see the notes after the results.", "values": {"r²SCAN_gap_without_the_coupling_eV": 0.88, "r²SCAN_gap_with_the_coupling_eV": 0.88, "valence_top_at": "zone-boundary point k = (0, 1, 0)", "conduction_bottom_at": "zone-boundary point k = (0, 1, 0)", "valence_spin_splitting_meV": 0, "valence_spin_splitting_coefficient_α_eV_Å": 0.08, "conduction_spin_splitting_meV": 0, "conduction_spin_splitting_coefficient_α_eV_Å": "under 0.05"}, "structure": {"cell": {"a": 4.618, "b": 18.741, "c": 12.985}, "sites": [["Ba", "4a", 0, 0.0063, 0], ["Ba", "4a", 0, 0.1347, 0.2245], ["Ba", "4a", 0, 0.1723, 0.5819], ["Ba", "4a", 0, 0.2116, 0.9023], ["Ba", "4a", 0, 0.4626, 0.2554], ["P", "4a", 0, 0.3711, 0.5361], ["P", "4a", 0, 0.3881, 0.9124], ["O", "4a", 0, 0.041, 0.6771], ["S", "4a", 0, 0.2964, 0.2358]], "relaxed_in": "r²SCAN+rVV10", "starting_structure": "a calculated one from the Alexandria database"}, "ground_state": {"method": "r²SCAN+rVV10", "program": "dft", "energy_above_hull_meV_per_atom": 49, "magnetic_order": "none"}, "notes_on_the_results": {"notes": ["Without the coupling, neither edge is a threefold level that lies clear of the other bands, so no split-off energy is given.", "Spins at the valence edge: the band's two branches lie within 1 meV of each other. Near the zone-boundary point k = (0, 1, 0) they part by 2αk, with a linear coefficient α of 0.08 eV Å along [1 0 0] and next to nothing across it. The spins keep mostly to one axis, along [0 1 0]. Their component along it makes up 100% of their squared length, with each direction of k weighted by its splitting squared. Rashba's pattern makes up 52% of the spins' squared length, with the same weights.", "Spins at the conduction edge: the band's two branches lie within 1 meV of each other. Near the zone-boundary point k = (0, 1, 0) they have no splitting that is linear in k, or one with a coefficient under 0.05 eV Å. The fit gives about 0.009, which is too small to be resolved here.", "The remaining notes are on the crystal's structure and ground state.", "At its size, the gap in r²SCAN+rVV10 is typically 20 to 40% too narrow, by our tests, and can be under half the real one."]}, "run_times": {"this_property": ["r²SCAN single point, 2 runs (18 atoms): 21 s (20 k-points) and 49 s (80 k-points) on 4 vCPUs (AMD EPYC).", "r²SCAN single point with band energies, 2 runs (18 atoms, 80 k-points): 14 s (bands at 4 k-points) and 28 s (bands at 69 k-points) on 16 vCPUs (AMD EPYC).", "r²SCAN+SOC single point with band energies (18 atoms, 48 k-points, with a search for the band edges over many further k-points): 89 s on 16 vCPUs (AMD EPYC).", "Together these used 40 vCPU-minutes."]}}